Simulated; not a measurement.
{"formula": "Sc2CoAs2", "space_group": "P6_3/mmc", "property": "relaxed structure and formation energy", "method": {"name": "r²SCAN", "program": "dft", "known_error": "On magnetic metals in our tests, it missed measured formation enthalpies by 0.08 eV per atom and volumes by 2% on average. Its competing phases and elements may have used any of our builds. Put on one zero, their energies agreed within 0.13 meV per atom in nine of ten, but about one magnetic run in fifty ended in another state."}, "notes": ["A learned potential took the relaxation's first steps, and DFT finished it. No distortion of lower symmetry was looked for, except any that an order of spins or orbitals brings, so the crystal may be unstable against one.", "The hull is built from a list of measured and predicted phases of these elements, in the same method. Most of those were relaxed by a learned potential and then loosely by DFT, which in a few left the potential's cell as it was.", "In our tests the cohesive energies of 22 transition metals missed by 0.4 eV per atom on average, and a compound carries its elements' errors in proportion.", "The states at the Fermi level are averaged over about 0.1 eV.", "A label such as As1 counts that element's sites, in the structure's order.", "The formation energy is relative to hcp Sc (ferromagnetic in r²SCAN, unlike the real metal; the moments lower that metal by about 40 meV per Sc atom), ferromagnetic fcc Co (lower in r²SCAN than its usual form) and black As (not its usual form).", "Our list of phases has no other structure of this formula, so none was compared.", "r²SCAN puts the magnetic metals Cr, Fe and Co too low in energy beside many of their compounds, so one that has been made can seem unstable, most of all where that element is among its competing phases. In our tests, the formation energies of CoSb, Co₂P, Zr₂Co, HfCo₂, FeGe, FeSi and Cr₃Si lay about 0.1 to 0.2 eV per atom above measured ones, but those of Pt's alloys with Cr or Fe (CrPt₃, FePt, FePt₃ and Fe₃Pt) lay about as far below.", "A non-collinear magnetic order, of which none was calculated, may be lower.", "r²SCAN can give a metal moments that are too large, or that the real one lacks, and can choose the wrong order."], "values": {"formation_energy_eV_per_atom": -1.13, "energy_above_hull_meV_per_atom": 145, "cohesive_energy_eV_per_atom": 4.83, "band_gap_eV": 0.0, "states_at_fermi_level_per_eV_per_atom": 0.18, "unenhanced_sommerfeld_coefficient_mJ_per_K2_per_mol_of_atoms": 0.42, "density_g_per_cm3": 5.66, "volume_Å3_per_atom": 17.52, "magnetic_order": "antiferromagnetic", "kind_of_order_is_decided_in_this_method": true, "net_moment_μB_per_formula_unit": 0.0, "dimensions_of_bonding": 3, "is_polar": false, "nearest_neighbours_Å": {"Co–As": 2.34, "Sc–As": 2.75}, "neighbours": {"Sc": "6 As (3 at 2.75 and 3 at 2.85 Å), 3 Co at 2.85 Å and 1 Sc at 3.25 Å [ScAs₆ octahedron, angles 87 to 95°]", "Co": "5 As (3 at 2.34 and 2 at 3.07 Å) and 6 Sc at 2.85 Å", "As1": "6 Sc at 2.75 Å and 2 Co at 3.07 Å", "As2": "3 Co at 2.34 Å and 6 Sc at 2.85 Å"}, "lowest_mixture_of_other_formulas": [{"formula": "ScAs", "space_group": "Fm-3m", "share_of_atoms": 0.8, "formation_energy_eV_per_atom": -1.593, "structure_is_from": "the Materials Project"}, {"formula": "Co", "share_of_atoms": 0.2}], "energy_above_that_mixture_meV_per_atom": 145}, "structure": {"cell": {"a": 4.061, "c": 12.265}, "sites": [["Sc", "4f", "1/3", "2/3", 0.6177], ["Co", "2b", 0, 0, 0.25], ["As", "2a", 0, 0, 0], ["As", "2c", "1/3", "2/3", 0.25]], "relaxed_in": "r²SCAN", "before_relaxation": {"source": "a calculated one from the Alexandria database", "space_group": "P6_3/mmc", "cell": {"a": 4.082, "c": 12.018}, "sites": [["Sc", "4f", "1/3", "2/3", 0.6169], ["Co", "2b", 0, 0, 0.25], ["As", "2a", 0, 0, 0], ["As", "2c", "1/3", "2/3", 0.25]]}}, "notes_on_the_results": {"notes": ["Through its 6 As, Sc shares faces with 1 Sc and 3 Co, edges with 9 Sc, and corners with 9 Sc (Sc–As–Sc 131 to 180°) and 6 Co. Through its 5 As, Co shares faces with 6 Sc, and corners with 12 Sc and 8 Co (Co–As–Co 120 to 180°).", "It has no gap, as the valence and conduction bands overlap, by at least 0.44 eV."]}, "run_times": {"relaxation_and_ground_state": ["The learned potential PET-OMat, first guess at the structure, which DFT may not use (10 atoms): 12 s on 4 vCPUs (AMD EPYC).", "r²SCAN single point, 6 runs (10 atoms): from 16 s (400 k-points, light settings) to 47 s (576 k-points, spin-polarised) on 4 vCPUs (Intel Xeon), summing to 3.4 min.", "r²SCAN single point, 7 runs (spin-polarised): from 21 s (20 atoms, 270 k-points) to 3.3 min (40 atoms, 144 k-points, light settings) on 16 vCPUs, summing to 9.0 min.", "r²SCAN relaxation, 2 runs (spin-polarised): 8 s (10 atoms, 243 k-points, 5 steps) and 48 s (20 atoms, 112 k-points, 4 steps) on 16 vCPUs.", "r²SCAN single point with band energies, 2 runs (20 atoms, 270 k-points, spin-polarised): 29 s (bands at 8 k-points) and 54 s (bands at 120 k-points) on 16 vCPUs (AMD EPYC).", "Together these used 3.2 vCPU-hours."]}}